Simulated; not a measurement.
{"formula": "K2NaInI6", "space_group": "R3", "property": "Bader charges", "method": {"name": "r²SCAN+rVV10, with Bader's analysis of the density", "program": "our DFT code", "known_error": "In our tests on over 100 crystals, our DFT code's and VASP's mean charges of an element differed by 0.01 e in the median, and by about 0.3 e at most, in perchlorates, where our DFT code's match a calculation with all the electrons."}, "notes": ["A Bader charge is not an oxidation state: in a salt it's usually smaller, and in an alloy it also counts how the atoms share the space.", "Our own script averages the atoms' charges, and gives any maximum of the density on a bond between two like atoms of a non-metal or metalloid to those atoms.", "The values leave out spin–orbit coupling.", "The remaining notes are on the crystal's structure and ground state.", "The gap of a halide in r²SCAN+rVV10 is typically 25 to 35% too narrow, by our tests.", "With spin–orbit coupling a gap in r²SCAN+rVV10 is usually too narrow, so it needn't be nearer the real one than the gap without."], "values": {"mean_charges_e": {"K": 0.85, "Na": 0.86, "In": 1.26, "I": -0.64}, "mean_basin_volumes_Å3": {"K": 24.2, "Na": 10.0, "In": 17.6, "I": 54.0}}, "structure": {"cell": {"a": 8.371, "c": 19.956}, "sites": [["K", "3a", 0, 0, 0], ["K", "3a", 0, 0, 0.4884], ["Na", "3a", 0, 0, 0.2198], ["In", "3a", 0, 0, 0.7148], ["I", "9b", 0.0157, 0.4177, 0.4633], ["I", "9b", 0.0823, 0.7245, 0.2956]], "relaxed_in": "r²SCAN+rVV10", "starting_structure": "a calculated one from the Alexandria database"}, "ground_state": {"method": "r²SCAN+rVV10", "program": "our DFT code", "energy_above_hull_meV_per_atom": 49, "magnetic_order": "none"}, "run_times": {"this_property": ["Our DFT code, r²SCAN+rVV10 single point with Bader charges (10 atoms, 98 k-points): 46 s on 4 vCPUs (Intel Xeon)."]}}